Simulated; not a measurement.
{"material": "amorphous Al₅₄Y₃₂Sr₁₄ oxide", "nominal_atomic_percent": {"Al": 22.22, "O": 58.85, "Sr": 5.76, "Y": 13.17}, "how_its_cells_were_made": "The learned potential PET-MAD-S 1.6 cooled 6 melts of about 102 atoms (starting temperature 3800 to 4200 K) at 83 to 92 K/ps, with its pressure corrected to DFT's, to 45% of their starting temperature, and then to 300 K in a few ps. VASP, in r²SCAN+rVV10 without spin, then relaxed each glass's atoms and volume at 0 K. Springs kept the hot anions from pairing. So fast a quench leaves more disorder than a real glass has, and the composition may really crystallise or unmix.", "cell": "Number 3 of 6. One cell's values scatter about the glass's.", "atoms_in_the_cell": {"Al": 23, "O": 60, "Sr": 6, "Y": 13}, "structure": {"method": "A learned potential's quench, last relaxed in r²SCAN+rVV10 by our DFT code.", "cubic_cell_side_angstrom": 11.024, "positions_angstrom": {"Al": [[4.53, 7.49, 0.74], [9.94, 8.88, 5.76], [10.08, 10.03, 0.42], [2.41, 6.5, 8.47], [7.88, 3.28, 2.9], [7.7, 10.24, 7.61], [0.58, 6.36, 6.09], [9.75, 3.13, 7.92], [2.36, 7.88, 3.65], [2.91, 4.7, 1.71], [2.62, 1.83, 1.44], [2.92, 5.21, 4.99], [10.45, 0.67, 9.11], [6.9, 6.78, 8.6], [8.96, 5.17, 6.45], [5.59, 0.82, 6.7], [4.29, 7.29, 6.36], [5.77, 3.02, 1.27], [6.33, 0.9, 3.49], [7.29, 7.68, 6.19], [1.63, 0.17, 10.77], [6.77, 3.66, 7.59], [5.0, 5.29, 10.11]], "O": [[3.93, 3.14, 1.33], [4.23, 5.58, 6.07], [10.97, 2.3, 8.8], [9.43, 4.07, 3.0], [4.03, 10.81, 6.64], [1.94, 9.48, 4.37], [1.06, 6.92, 9.51], [9.05, 9.87, 1.81], [9.72, 8.37, 4.12], [8.42, 7.01, 1.89], [5.91, 3.85, 10.74], [1.6, 5.61, 1.01], [3.35, 8.0, 2.14], [6.16, 3.79, 2.87], [5.95, 8.09, 1.62], [9.71, 0.59, 10.76], [7.83, 2.81, 1.13], [6.17, 10.0, 10.82], [5.76, 1.29, 1.81], [8.32, 9.09, 6.33], [9.86, 8.61, 10.48], [8.1, 2.98, 8.67], [5.82, 7.69, 7.16], [3.62, 8.64, 10.73], [7.44, 8.68, 8.77], [6.15, 10.95, 8.26], [7.12, 7.24, 4.58], [10.57, 1.17, 3.35], [1.7, 6.49, 4.72], [1.83, 3.2, 2.43], [1.63, 5.52, 7.2], [10.68, 10.43, 5.58], [0.77, 7.81, 2.6], [7.59, 4.17, 6.16], [0.96, 10.78, 9.2], [9.14, 0.11, 8.1], [6.19, 5.08, 8.54], [5.65, 7.07, 10.03], [4.32, 5.73, 0.79], [9.95, 2.72, 6.25], [7.2, 0.28, 6.11], [3.52, 5.05, 3.36], [1.16, 1.79, 0.35], [3.17, 0.79, 2.87], [5.96, 10.21, 3.38], [5.16, 1.33, 4.8], [8.21, 6.61, 7.22], [3.28, 0.51, 0.19], [7.84, 1.72, 3.72], [5.51, 2.47, 7.38], [3.23, 7.86, 7.7], [10.21, 5.63, 5.29], [9.93, 4.9, 7.99], [0.78, 10.07, 0.89], [4.0, 8.01, 4.79], [10.98, 7.87, 6.8], [10.08, 4.06, 0.15], [8.21, 6.43, 9.88], [2.59, 3.5, 5.3], [3.42, 5.25, 9.26]], "Sr": [[1.0, 4.24, 10.06], [1.71, 9.86, 7.02], [3.45, 3.58, 7.5], [7.22, 1.03, 10.21], [0.33, 3.27, 4.39], [5.61, 6.15, 3.24]], "Y": [[1.58, 7.77, 0.57], [3.97, 10.32, 4.53], [3.91, 2.76, 3.71], [9.13, 1.0, 5.39], [10.09, 6.35, 2.98], [7.68, 8.74, 3.14], [7.64, 8.21, 0.07], [8.14, 4.35, 10.48], [9.98, 7.21, 8.83], [4.72, 10.3, 1.32], [10.24, 2.3, 1.38], [5.08, 9.17, 9.01], [0.13, 10.05, 3.27]]}}, "density": {"method": "The volume that VASP's r²SCAN+rVV10 gave after the learned potential's quench.", "known_error": "It was 4% from the measured density (root mean square) in 45 oxide glasses and dense films.", "g_per_cm3": 4.04}, "thermal_conductivity": {"method": "Calculated by the harmonic theory of Allen and Feldman, in r²SCAN+rVV10 without spin, by our plane-wave PAW DFT code. That relaxed the cell's atoms again at its volume, to 0.003 eV/Å, and found its force constants by perturbation theory, at 500 eV and Γ. They were interpolated to 4×4×4 wavevectors, with the long-ranged forces of the Born charges. A mode's diffusivity sums its couplings to the others by the heat flux, and we gave that sum's delta function a Gaussian's standard deviation of 1.2 meV, which is four spacings of the lower half of the modes. The modes have Bose–Einstein statistics, and the structure is frozen at every temperature. Anharmonicity, the long free paths of sound waves, any electrons' heat and a film's interfaces are left out.", "known_error": "It usually reads low, and it failed its check on films. For about 55 bulk oxide glasses at room temperature, it gave a median 0.8 of the measured value, and 0.65 to 1.1 for eight in ten. About a quarter of those were measured as diffusivities, which we multiplied by our own heat capacities. For 19 oxide and nitride films the median was 0.8 too, but that range was 0.5 to 1.6, and it predicted the changes between one laboratory's films no better than assuming none. In–Zn and In–Ga–Zn oxides read 0.45 to 0.75, and no oxide of Hf or Zr could be checked. Other temperatures are nearly unchecked, and the cold values can be much lower still, as Si₃N₄'s was at 100 K.", "at_300_k_w_per_m_k": 0.88, "along_x_y_and_z_at_300_k_w_per_m_k": [0.892, 0.874, 0.874], "by_temperature_w_per_m_k": {"100 K": 0.423, "150 K": 0.598, "200 K": 0.724, "250 K": 0.815, "300 K": 0.88, "400 K": 0.962, "500 K": 1.01, "600 K": 1.04}}, "dielectric_response": {"method": "Perturbation theory in r²SCAN+rVV10 by our DFT code, on a shifted 2×2×2 mesh, with the ions' part from the harmonic modes at Γ. One soft mode can dominate that part in a cell.", "known_error": "These weren't themselves checked against measurements. In 356 oxide cells both constants were a median 2% above those of a method in VASP, whose static constant erred by about 25% against measured oxides. That one was 1.6 to 1.8 times too high for five of nine films with much La or Zr, and only 0.4 to 0.6 of the four highest measured constants, those of Nb₂O₅, SrTa₂O₆, LaLuO₃ and a bismuth borate.", "electronic_dielectric_constant": 3.19, "static_dielectric_constant": 12.5, "mean_born_charges_e": {"Al": 2.66, "O": -2.04, "Sr": 2.49, "Y": 3.55}}, "run_times": ["r²SCAN+rVV10 relaxation, perturbation theory with a field and Allen–Feldman sums in our DFT code (102 atoms): 522 s on 16 vCPUs (AMD EPYC)."]}